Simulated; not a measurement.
{"material": "amorphous SiO₂/largely crystalline HfO₂ with an oxide layer of 50% Mg and 50% U", "family": "dipole layers between amorphous silica and largely crystalline hafnia", "design": {"dopant": "U", "codopant": "Mg", "share": 50}, "added_cations_1e14_per_cm2": {"Mg": 3.63, "U": 3.63}, "method": "Learned potentials made this structure. NEP89 quenched the two films, and PET-MAD relaxed them, and then, with every mass set to 25 u, melted the middle of the stack at 5000 K, held it at 3200 K for 4.5 ps, cooled it to 1400 K in 9 ps and then to 100 K, and relaxed it. r²SCAN at 500 eV (PAW, Γ point, dipole correction) then relaxed it for up to 12 steps, towards 0.12 eV/Å. Atoms tagged 0 stayed where the potentials put them, and those tagged 2 moved as one body. The undoped stacks' and crystalline oxides' values were calculated beforehand in the DFT code, with the same PAW files. A threshold shift is the vacuum step of a blank, which is the same stack with a layer of HfO₂, less this stack's.", "check_against_measurements": "This method missed its check: for six elements, differences between mean shifts were 0.32 V off, where 0.25 was allowed and predicting no change gives 0.44. That supports a large change's direction, and not its size. The other quantities are unchecked. No measured shift was compared for U.", "limits": "There is no silicon channel, gate metal or fixed charge, and the layer was put at the interface by hand. The potentials have no explicit long-range electrostatics. PET-MAD's energies favour large dipoles more than r²SCAN's do, so it probably exaggerates differences between layers. The slab's free faces can set its gap. The melt's height is fixed by an assumed volume for each oxide, which the added thickness mostly repeats.", "note": "This is one small glass. Its step scatters from glass to glass by 0.6 to 1.2 V, depending on the layer, so only the mean of many is a prediction. A state's shares are as the DFT code divides it among the atoms, and another division would give other shares.", "zero_of_the_shifts": "The blank only adds HfO₂ to HfO₂, which should shift nothing, yet its vacuum step lies 0.26 ± 0.05 V from that of the stack with no layer, for an unknown cause. So the zero of these shifts is unsure by about that much, and those from the blank were mostly more negative than the measured ones.", "threshold_shift_of_all_cells_V": {"mean": -0.366, "standard_error": 0.068, "cells": 126, "mean_from_the_stack_with_no_layer": -0.092}, "r2SCAN": {"vacuum_step_hafnia_less_silica_eV": -1.418, "slab_gap_eV": 1.143, "highest_filled_state_shares": {"O": 0.95, "Si": 0.03, "Hf": 0.0, "U": 0.0, "Mg": 0.01}, "lowest_empty_state_shares": {"O": 0.09, "Si": 0.0, "Hf": 0.0, "U": 0.91, "Mg": 0.0}, "threshold_shift_V": -0.411, "largest_force_left_eV_per_angstrom": 0.076, "dopants": {"Mg": {"effective_coordination_number": 4.33, "oxygen_bond_angstrom": 2.042, "share_of_its_oxygens_on_Si": 0.42, "share_of_its_oxygens_on_Hf": 0.58}, "U": {"effective_coordination_number": 4.93, "oxygen_bond_angstrom": 2.037, "share_of_its_oxygens_on_Si": 0.25, "share_of_its_oxygens_on_Hf": 0.5}}, "Si_O_Si_bridges": 41, "oxygens_on_one_Si": 14, "O_O_bonds": 0}, "structure_from_the_learned_potentials": {"cell_angstrom": [10.5, 10.5, 29.0], "elements": "O O Si O O Si O O O O Si Si O Si O O Si Si Si O Si O O O Si Si O O O O Si Si O O O O Si O O O O O Si O Si Si O Si O O O O Si O O O O O O O O Si O Si Si Si O O Si O O O O O Hf O O O O O O Hf Hf Hf Hf O Hf Hf O O O O O O O Hf O Hf O O O O O O Hf O Hf Hf O O Hf O Hf O O O O O Hf Hf Hf O O Hf O O O Hf O O O Hf Hf O O Hf O O O O Hf Hf O O O O U U O Mg O O Mg Mg U O O O O Mg O U O O O O O O", "tags": "100111001101111001110010100101000110100000010100001100010110011111110101211221212111122111112222212112211222112221221111111122221112212212112222111111111111111111111111", "positions_angstrom": [[1.902, 7.09, 10.121], [4.109, 6.675, 7.273], [1.584, 4.051, 7.797], [10.113, 10.437, 15.097], [4.083, 5.747, 10.435], [2.478, 5.603, 10.371], [2.352, 7.379, 5.52], [8.678, 5.124, 7.414], [2.06, 1.65, 9.659], [6.672, 6.022, 11.106], [1.629, 8.667, 6.241], [8.121, 6.398, 11.812], [0.483, 5.94, 13.555], [1.672, 8.572, 9.467], [4.249, 2.222, 12.41], [1.655, 8.47, 7.867], [7.398, 9.168, 8.33], [3.315, 7.818, 14.418], [9.902, 1.292, 12.542], [5.522, 3.573, 10.528], [3.836, 0.393, 6.098], [2.869, 3.189, 7.329], [3.277, 6.775, 15.67], [0.127, 3.354, 7.632], [2.0, 5.543, 13.272], [7.943, 5.652, 6.05], [7.91, 9.407, 5.23], [0.205, 9.052, 10.008], [6.96, 10.434, 7.41], [5.792, 5.842, 15.61], [5.672, 6.67, 7.693], [6.789, 10.482, 5.789], [5.194, 10.15, 5.548], [2.844, 9.652, 9.733], [0.942, 1.285, 13.03], [5.534, 3.272, 6.455], [9.261, 9.202, 10.692], [0.074, 8.82, 5.753], [6.182, 8.06, 8.389], [6.534, 6.389, 6.362], [7.602, 4.289, 5.177], [2.514, 9.981, 5.846], [3.943, 3.288, 6.099], [6.656, 1.278, 11.434], [9.007, 8.393, 5.956], [4.634, 2.03, 14.01], [3.984, 0.674, 7.704], [2.973, 6.073, 6.267], [8.116, 2.613, 7.08], [3.692, 1.853, 5.345], [8.672, 3.474, 9.502], [1.839, 4.493, 9.363], [9.042, 3.619, 7.928], [3.614, 4.779, 5.445], [7.008, 1.477, 5.144], [2.867, 6.918, 13.121], [8.846, 6.849, 5.403], [2.038, 4.809, 11.77], [9.242, 5.323, 11.258], [8.65, 8.45, 7.554], [5.913, 5.393, 8.661], [3.264, 0.688, 9.23], [9.348, 10.417, 11.797], [8.86, 3.747, 11.089], [5.329, 2.041, 11.101], [5.584, 5.152, 10.238], [8.714, 7.853, 11.387], [7.674, 3.611, 12.172], [7.038, 2.917, 5.914], [8.025, 9.642, 9.727], [1.665, 5.462, 7.019], [4.566, 1.123, 10.053], [0.601, 6.018, 23.849], [9.334, 0.743, 18.036], [10.499, 2.545, 18.212], [8.241, 7.759, 21.84], [5.521, 0.764, 22.036], [10.032, 2.635, 11.522], [8.286, 2.507, 23.795], [1.768, 9.294, 19.762], [0.596, 2.518, 23.854], [3.13, 7.767, 19.724], [0.093, 5.832, 18.447], [7.341, 3.064, 14.04], [3.032, 4.487, 19.55], [0.594, 9.52, 23.856], [6.994, 4.258, 23.422], [9.642, 5.744, 14.974], [9.448, 9.736, 20.216], [3.824, 8.338, 17.964], [3.893, 4.13, 17.698], [1.221, 3.942, 18.978], [8.242, 4.256, 21.837], [8.286, 9.504, 23.801], [5.521, 4.263, 22.032], [1.743, 7.769, 23.427], [0.271, 0.766, 22.038], [0.184, 9.621, 18.567], [2.991, 7.775, 21.84], [6.746, 0.927, 18.049], [4.174, 0.798, 18.171], [8.241, 0.755, 21.842], [5.521, 7.767, 22.034], [9.355, 2.43, 20.096], [2.925, 0.604, 19.745], [0.269, 7.768, 22.04], [4.406, 2.514, 22.321], [6.992, 7.759, 23.425], [6.996, 9.384, 19.504], [0.778, 2.085, 16.356], [1.741, 0.768, 23.43], [8.291, 6.003, 23.795], [9.657, 2.513, 22.324], [6.068, 1.254, 14.057], [5.845, 2.512, 23.849], [3.037, 9.52, 23.8], [1.187, 1.184, 19.126], [8.822, 4.043, 14.794], [7.96, 4.316, 19.695], [3.99, 4.92, 15.767], [5.481, 2.501, 18.528], [9.972, 7.769, 18.46], [5.218, 3.477, 14.634], [8.041, 0.766, 19.74], [2.992, 4.266, 21.836], [3.042, 6.018, 23.79], [3.039, 2.522, 23.798], [9.659, 6.012, 22.323], [1.95, 6.296, 19.09], [0.352, 5.674, 16.484], [4.207, 6.032, 20.203], [9.655, 9.515, 22.327], [6.99, 0.758, 23.427], [4.307, 9.525, 20.204], [5.848, 6.012, 23.846], [4.409, 6.015, 22.318], [7.243, 6.109, 19.329], [0.271, 4.263, 22.038], [9.563, 5.783, 20.246], [6.734, 2.474, 20.079], [1.746, 4.266, 23.425], [4.404, 9.516, 22.325], [5.844, 9.512, 23.853], [2.992, 0.772, 21.843], [7.75, 2.116, 15.951], [9.263, 4.205, 18.121], [1.497, 0.492, 15.248], [8.105, 0.312, 16.069], [3.404, 1.463, 14.884], [8.276, 7.724, 19.812], [8.459, 9.165, 16.691], [2.46, 9.188, 14.523], [7.24, 0.172, 12.81], [1.698, 2.549, 11.321], [6.696, 7.678, 15.049], [8.196, 6.726, 16.038], [6.601, 3.989, 17.987], [7.551, 9.23, 14.132], [8.65, 1.491, 13.558], [6.804, 5.854, 17.457], [4.92, 8.152, 14.143], [5.495, 9.46, 18.064], [3.938, 2.6, 20.05], [2.666, 4.507, 14.321], [7.956, 6.45, 13.434], [1.45, 9.984, 16.989], [6.215, 7.724, 17.325], [5.986, 9.874, 16.141]]}, "structure_after_r2SCAN": {"cell_angstrom": [10.5, 10.5, 29.0], "elements": "O O Si O O Si O O O O Si Si O Si O O Si Si Si O Si O O O Si Si O O O O Si Si O O O O Si O O O O O Si O Si Si O Si O O O O Si O O O O O O O O Si O Si Si Si O O Si O O O O O Hf O O O O O O Hf Hf Hf Hf O Hf Hf O O O O O O O Hf O Hf O O O O O O Hf O Hf Hf O O Hf O Hf O O O O O Hf Hf Hf O O Hf O O O Hf O O O Hf Hf O O Hf O O O O Hf Hf O O O O U U O Mg O O Mg Mg U O O O O Mg O U O O O O O O", "tags": "100111001101111001110010100101000110100000010100001100010110011111110101211221212111122111112222212112211222112221221111111122221112212212112222111111111111111111111111", "positions_angstrom": [[1.981, 7.079, 10.118], [4.109, 6.675, 7.273], [1.584, 4.051, 7.797], [10.404, 10.376, 14.964], [4.154, 5.715, 10.446], [2.553, 5.589, 10.346], [2.352, 7.379, 5.52], [8.678, 5.124, 7.414], [2.218, 1.663, 9.717], [6.756, 5.99, 11.095], [1.629, 8.667, 6.241], [8.21, 6.391, 11.767], [0.713, 6.01, 13.486], [1.734, 8.559, 9.459], [4.451, 2.193, 12.375], [1.655, 8.47, 7.867], [7.398, 9.168, 8.33], [3.607, 7.792, 14.317], [10.065, 1.292, 12.468], [5.626, 3.541, 10.478], [3.836, 0.393, 6.098], [2.869, 3.189, 7.329], [3.574, 6.786, 15.595], [0.127, 3.354, 7.632], [2.216, 5.533, 13.234], [7.943, 5.652, 6.05], [7.91, 9.407, 5.23], [0.268, 9.031, 9.994], [6.96, 10.434, 7.41], [6.076, 5.834, 15.566], [5.672, 6.67, 7.693], [6.789, 10.482, 5.789], [5.194, 10.15, 5.548], [2.908, 9.629, 9.734], [1.118, 1.283, 12.923], [5.534, 3.272, 6.455], [9.321, 9.202, 10.648], [0.074, 8.82, 5.753], [6.182, 8.06, 8.389], [6.534, 6.389, 6.362], [7.602, 4.289, 5.177], [2.514, 9.981, 5.846], [3.943, 3.288, 6.099], [6.855, 1.302, 11.374], [9.007, 8.393, 5.956], [4.874, 2.025, 13.95], [3.984, 0.674, 7.704], [2.973, 6.073, 6.267], [8.116, 2.613, 7.08], [3.692, 1.853, 5.345], [8.694, 3.47, 9.502], [1.87, 4.492, 9.358], [9.042, 3.619, 7.928], [3.614, 4.779, 5.445], [7.008, 1.477, 5.144], [3.131, 6.872, 13.049], [8.846, 6.849, 5.403], [2.165, 4.768, 11.752], [9.346, 5.332, 11.218], [8.65, 8.45, 7.554], [5.913, 5.393, 8.661], [3.368, 0.66, 9.255], [9.463, 10.428, 11.745], [8.959, 3.752, 11.068], [5.492, 2.002, 11.041], [5.652, 5.128, 10.232], [8.762, 7.862, 11.35], [7.802, 3.627, 12.181], [7.038, 2.917, 5.914], [8.066, 9.647, 9.713], [1.665, 5.462, 7.019], [4.721, 1.021, 10.047], [1.047, 6.02, 23.749], [9.706, 0.735, 17.925], [10.895, 2.541, 18.106], [8.687, 7.761, 21.74], [5.966, 0.766, 21.935], [10.15, 2.652, 11.479], [8.731, 2.509, 23.695], [2.178, 9.299, 19.65], [1.041, 2.52, 23.754], [3.516, 7.754, 19.64], [0.5, 5.825, 18.342], [7.57, 3.081, 14.049], [3.436, 4.49, 19.469], [1.04, 9.522, 23.756], [7.439, 4.26, 23.322], [9.909, 5.758, 14.922], [9.875, 9.744, 20.115], [4.202, 8.365, 17.875], [4.287, 4.142, 17.615], [1.644, 3.935, 18.826], [8.687, 4.258, 21.737], [8.731, 9.506, 23.701], [5.966, 4.266, 21.932], [2.189, 7.771, 23.326], [0.716, 0.768, 21.938], [0.587, 9.621, 18.464], [3.437, 7.777, 21.74], [7.128, 0.879, 17.99], [4.565, 0.796, 18.087], [8.687, 0.757, 21.742], [5.966, 7.769, 21.934], [9.784, 2.422, 19.985], [3.316, 0.613, 19.661], [0.714, 7.77, 21.94], [4.851, 2.516, 22.221], [7.437, 7.761, 23.325], [7.413, 9.355, 19.428], [1.083, 2.034, 16.217], [2.187, 0.77, 23.33], [8.736, 6.005, 23.695], [10.102, 2.515, 22.224], [6.301, 1.249, 14.021], [6.29, 2.514, 23.749], [3.482, 9.522, 23.7], [1.597, 1.168, 18.984], [9.079, 4.061, 14.746], [8.382, 4.31, 19.606], [4.262, 4.915, 15.694], [5.888, 2.494, 18.454], [10.394, 7.772, 18.36], [5.448, 3.478, 14.575], [8.463, 0.76, 19.659], [3.438, 4.268, 21.736], [3.488, 6.021, 23.69], [3.485, 2.524, 23.698], [10.104, 6.014, 22.223], [2.354, 6.288, 18.999], [0.676, 5.696, 16.37], [4.621, 6.042, 20.092], [10.1, 9.517, 22.227], [7.436, 0.761, 23.327], [4.724, 9.524, 20.095], [6.294, 6.014, 23.746], [4.854, 6.017, 22.218], [7.652, 6.1, 19.251], [0.716, 4.265, 21.938], [9.991, 5.778, 20.137], [7.156, 2.462, 19.988], [2.192, 4.268, 23.324], [4.85, 9.518, 22.225], [6.289, 9.514, 23.753], [3.437, 0.775, 21.743], [8.004, 2.102, 15.919], [9.664, 4.193, 18.02], [1.779, 0.454, 15.096], [8.433, 0.304, 15.975], [3.653, 1.461, 14.838], [8.704, 7.707, 19.721], [8.759, 9.176, 16.66], [2.766, 9.174, 14.387], [7.432, 0.176, 12.746], [1.844, 2.616, 11.32], [6.964, 7.693, 15.009], [8.501, 6.763, 15.972], [6.999, 3.973, 17.908], [7.867, 9.24, 14.092], [8.861, 1.496, 13.541], [7.098, 5.84, 17.416], [5.214, 8.12, 14.033], [5.878, 9.474, 18.022], [4.356, 2.6, 19.957], [2.882, 4.502, 14.284], [8.091, 6.451, 13.396], [1.787, 9.947, 16.823], [6.553, 7.72, 17.258], [6.315, 9.867, 16.05]]}, "run_times": ["melt and quench of 2 cells with the learned potential PET-MAD, 64 runs (168 atoms): 2,465 to 4,937 s each on 4 vCPUs (AMD EPYC, Intel Xeon).", "r²SCAN relaxation, 128 runs (168 atoms): 427 to 2,432 s each on 16 vCPUs (AMD EPYC, Intel Xeon).", "HSE06 single point, 4 runs (168 atoms): 837 to 1,033 s each on 16 vCPUs (AMD EPYC)."]}